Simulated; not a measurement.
{"formula": "SrCuInS3", "space_group": "P2_1/m", "property": "doping limits", "method": {"name": "r²SCAN supercells of the charged native defects, at one k-point, corrected for their size, and set against HSE06's band edges", "program": "VASP 6.6.1, with our DFT code for the band edges and the permittivity, and pydefect 0.10.1 for the correction", "known_error": "Where two crystals' limits differed by 0.75 eV or more, the one with the lower value had reached the higher measured carrier density in 26 of 26 p-type pairs, mostly against three oxides, and 36 of 47 n-type ones, and in wide gaps the limits can be too hopeful by 0.7 eV or more."}, "notes": ["The limits are from vacancies of Sr, Cu, In and S; interstitial Sr, Cu, In and S; the antisites S on Sr, S on Cu, S on In, Sr on S, Sr on Cu, Cu on S, In on S, In on Sr, In on Cu, Sr on In, Cu on Sr and Cu on In. Net charges are in brackets, with any spin. With its electrons paired, each is taken at its usual charges, or, if it has none, at growing charges of both signs, up to one that is too great for it, and beyond 4 only as far as its ions' full charges lead. Unpaired electrons are tried where one of those states has a level for them. A listed state needn't be the defect's stable one anywhere in the gap, and at a high charge may include carriers that the host traps beside it. The supercell has 48 atoms, and its images lie 10.2 Å apart. There, at one mean-value k-point, away from Γ, VASP relaxed 151 defect structures with PBEsol, and then, with r²SCAN, each defect's best at each charge that it held. A relaxation stops, often at its first step in the second functional, once it is predicted to gain under 4 meV more in the first or 8 meV in the second, and that gain is counted. One that runs out of steps may have up to 50 meV left. The size correction (after Kumagai and Oba) uses a static permittivity of 12 to 21 by axis.", "A limit is the Fermi level at which the first of these native defects costs nothing, and says nothing of whether a dopant dissolves or is shallow.", "The remaining notes are on the crystal's structure and ground state.", "r²SCAN puts Cu's and Ag's filled d levels too high, so such a compound's gap is typically 0.6 to 1.1 eV too narrow, and can close."], "structure": {"cell": {"a": 8.117, "b": 3.914, "c": 8.478, "beta": 104.28}, "sites": [["Sr", "2e", 0.1881, 0.25, 0.2435], ["Cu", "2e", 0.0696, 0.25, 0.5795], ["In", "2e", 0.667, 0.25, 0.1561], ["S", "2e", 0.1117, 0.25, 0.8631], ["S", "2e", 0.56, 0.25, 0.8422], ["S", "2e", 0.7754, 0.25, 0.4702]], "relaxed_in": "r²SCAN", "starting_structure": "a calculated one from the Open Quantum Materials Database"}, "values": {"host_band_gap_eV": 1.67, "p_type_limit_above_valence_band_eV": -0.43, "n_type_limit_below_conduction_band_eV": 0.7, "growth_for_these_limits": "the best for each doping"}, "ground_state": {"method": "r²SCAN", "program": "our DFT code", "energy_above_hull_meV_per_atom": 48, "magnetic_order": "none"}, "notes_on_the_results": {"notes": ["Aligned by the mean electrostatic potential, HSE06's valence-band top lies 0.66 eV below r²SCAN's, and its conduction-band bottom 0.01 eV above r²SCAN's, whose gap is 1.00 eV with the supercell's settings. The chemical potentials are bounded by the crystal's competing phases, calculated in our DFT code with r²SCAN at 0 K. Any lower form of its own formula is ignored. These energies put the crystal 48 meV per atom above its competing phases of other formulas, so it is taken as level with them, which narrows the chemical potentials' range or fixes them.", "p-type limit: −0.43 eV, counted from the valence-band top into the gap, and so inside the band. Only with the Fermi level there would In on Cu (2+) cost nothing. This is with chemical potentials, counted from the elements at 0 K, of −4.64 eV for Sr, −0.36 eV for Cu, −1.63 eV for In and −0.29 eV for S, in equilibrium with solid SrS from the Materials Project, solid CuInS₂ from the Materials Project, solid Cu₂InS₃ from Alexandria and solid SrIn₂S₄ from the Materials Project. The limit depends on how stable solid Cu₂InS₃ really is, for which only a predicted structure was used.", "In that growth, with the Fermi level at the valence-band top, the formation energies, in the order in which the donors would pin it, are 0.87 eV for In on Cu (2+), 0.46 eV for interstitial Cu (+), 1.24 eV for interstitial Sr (2+), 1.34 eV for the S vacancy (2+), 2.47 eV for interstitial In (3+), 3.56 eV for Sr on S (4+), 2.82 eV for Cu on S (3+), 2.97 eV for In on S (3+), 2.08 eV for interstitial In (2+, spin 1/2), 3.79 eV for Sr on S (3+, spin 1/2), 1.31 eV for S on Cu (+), 3.42 eV for In on S (2+, spin 1/2), 3.54 eV for Cu on S (2+, spin 1/2), 1.88 eV for interstitial In (+), 3.83 eV for Sr on S (2+), 2.06 eV for In on Sr (+), 2.23 eV for In on Cu (+, spin 1/2), 2.47 eV for S on In (+), 2.66 eV for Cu on S (+), 2.73 eV for the S vacancy (+, spin 1/2), 3.12 eV for Sr on Cu (+), 3.82 eV for In on S (+) and 5.01 eV for Sr on S (+, spin 1/2). Where a defect costs more at a greater charge, by these energies it never takes that charge with the Fermi level in the gap. In on Cu (2+) has 4 S at 2.44 to 2.52 Å and 2 Cu at 2.67 Å, where Cu had 4 S at 2.34 to 2.42 Å and 2 Cu at 2.48 Å.", "n-type limit: 0.70 eV, counted from the conduction-band bottom into the gap. With the Fermi level there, the Sr vacancy (2−) and the Cu vacancy (−) cost nothing. This is with chemical potentials, counted from the elements at 0 K, of −4.22 eV for Sr, 0.00 eV for Cu, −1.14 eV for In and −0.71 eV for S, in equilibrium with elemental Cu, solid SrS from the Materials Project and solid CuInS₂ from the Materials Project.", "In that growth, with the Fermi level at the conduction-band bottom, the formation energies, in the order in which the acceptors would pin it, are −1.40 eV for the Sr vacancy (2−), −0.70 eV for the Cu vacancy (−), −0.60 eV for Sr on In (−), −1.15 eV for Cu on In (2−), −1.15 eV for the In vacancy (3−), −0.31 eV for Cu on Sr (−), −0.07 eV for Sr on In (2−, spin 1/2), 0.15 eV for S on Sr (2−), 0.30 eV for S on Sr (4−), 0.29 eV for S on Sr (3−, spin 1/2), 0.31 eV for the In vacancy (2−, spin 1/2), 0.18 eV for In on Sr (−), 1.14 eV for S on Sr (5−, spin 1/2), 0.46 eV for Cu on In (−, spin 1/2), 2.69 eV for Cu on S (4−, spin 1/2), 2.03 eV for the S vacancy (3−, spin 1/2), 1.81 eV for interstitial S (2−), 2.78 eV for Cu on S (3−), 1.88 eV for the S vacancy (2−), 1.00 eV for S on Sr (−, spin 1/2), 3.67 eV for In on S (3−), 5.56 eV for Sr on S (4−), 3.01 eV for Cu on S (2−, spin 1/2), 1.70 eV for interstitial S (−, spin 1/2), 3.77 eV for In on S (2−, spin 1/2), 2.13 eV for the S vacancy (−, spin 1/2), 4.77 eV for Sr on S (2−), 2.99 eV for Cu on S (−), 4.03 eV for In on S (−) and 5.08 eV for Sr on S (−, spin 1/2). Where a defect costs more at a greater charge, by these energies it never takes that charge with the Fermi level in the gap. For a lower form of Sr on S (4−) there is only a rough estimate from PBEsol, by which it would pin the Fermi level later. Around the Sr vacancy (2−), its 7 nearest S (at first 3.05 to 3.13 Å away) move about 0.05 Å outwards, and its 3 nearest Cu (at first 3.22 to 3.46 Å away) move about 0.05 Å inwards.", "S on Sr (2+), S on Sr (+), S on Cu (3+), S on Cu (2+), S on In (3+), S on In (2+), In on S (5+), In on S (4+) and the Sr vacancy (−) are left out, since each doesn't hold that charge here, and takes electrons from the valence band or from distant atoms. Sr on S (3−) is left out, since it doesn't hold that charge here, and gives electrons to the conduction band or to distant atoms. Whether a defect holds a charge was tested only in PBEsol or r²SCAN, so a state that is left out might be held with the Fermi level between r²SCAN's band edge and HSE06's. The p-type limit lies beyond r²SCAN's own band edge, so such a state could pin the Fermi level sooner. A hole or an electron in a wide orbital that is made of a band's own states is taken to move with that band's edge from r²SCAN to HSE06. The formation energies above include that change, which is 0.66 eV for the S vacancy (+, spin 1/2), 1.32 eV for interstitial In (3+), 0.66 eV for interstitial In (2+, spin 1/2), 0.66 eV for Cu on S (2+, spin 1/2), 1.32 eV for In on Sr (+), 0.66 eV for the In vacancy (2−, spin 1/2), 0.01 eV for Sr on In (2−, spin 1/2) and 0.66 eV for Cu on In (−, spin 1/2)."]}, "run_times": {"this_property": ["Our DFT code, r²SCAN single point (12 atoms, 36 k-points): 11 s on 4 vCPUs (Intel Xeon).", "Our DFT code, HSE06 single point with band energies (12 atoms, 70 k-points, bands at 1 k-point): 97 s on 16 vCPUs (AMD EPYC).", "Our DFT code, r²SCAN single point with band energies (12 atoms, 72 k-points, bands at 4 k-points): 20 s on 4 vCPUs (Intel Xeon).", "Our DFT code, r²SCAN DFPT Γ-point phonons, permittivity and Born charges with their ground state (12 atoms, 80 k-points, further k-points of its own for the field's response): 91 s on 16 vCPUs (Intel Xeon).", "pydefect, finite-size charge corrections, 205 runs: 2 to 4 s each on 4 vCPUs, summing to 7.5 min.", "Its runs, timed or not, include those on the perfect crystal, and any on an element, but not those behind its hull of competing phases."]}}